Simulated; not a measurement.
{"formula": "SrCrO4", "space_group": "P2_1/c", "property": "relaxed structure and ground state", "method": {"name": "AM05", "program": "VASP 6.6.1", "in_general": "The crystal is relaxed with density functional theory in VASP, a plane-wave PAW code, using AM05, a GGA functional, with spin. DFT starts from a learned potential's guess (PET-MAD or PET-OMat) where that lies near the starting structure, and from the starting structure too where the guess goes far. A few collinear magnetic orders are tried wherever a moment survives, and the relaxation keeps the starting symmetry unless such an order lowers it. All this is at 0 K, for perfectly ordered crystals, without zero-point energy, spin–orbit coupling, a Hubbard U or long-range dispersion forces. VASP gives the energies, forces and stresses, and our own optimiser moves the atoms and the cell, with the stress corrected for the finite cutoff."}, "structure": {"cell": {"a": 6.725, "b": 7.42, "c": 8.587, "beta": 126.05}, "sites": [["Sr", "4e", 0.1774, 0.1559, 0.275], ["Cr", "4e", 0.3091, 0.6632, 0.1968], ["O", "4e", 0.1193, 0.6633, 0.6184], ["O", "4e", 0.1937, 0.5038, 0.2547], ["O", "4e", 0.3335, 0.5977, 0.027], ["O", "4e", 0.4122, 0.2177, 0.1215]], "relaxed_in": "AM05", "starting_structure": "a measured one from the Crystallography Open Database", "before_relaxation": {"space_group": "P2_1/c", "cell": {"a": 6.741, "b": 7.375, "c": 8.591, "beta": 126.77}, "sites": [["Sr", "4e", 0.1699, 0.159, 0.2719], ["Cr", "4e", 0.3108, 0.6649, 0.1977], ["O", "4e", 0.1177, 0.6627, 0.6201], ["O", "4e", 0.2022, 0.5055, 0.2584], ["O", "4e", 0.3275, 0.6012, 0.0256], ["O", "4e", 0.4105, 0.2179, 0.1224]]}}, "values": {"volume_Å3_per_atom": 14.44, "density_g_per_cm3": 3.9, "band_gap_eV": 2.84, "least_direct_gap_eV": 2.87, "magnetic_order": "none"}, "measured": ["Measured at an unlisted temperature: a = 6.741 Å, b = 7.375 Å, c = 8.591 Å and β = 126.77° (Effenberger and Pertlik, Zeitschrift für Kristallographie, 1986; COD 9014695). The relaxed volume is 1.3% larger. In the measured cell, the relaxed fractional coordinates put every atom within 0.05 Å of its measured place."], "notes_on_the_results": {"notes": ["Relaxed SrCrO₄: space group P2_1/c, 24 atoms in the primitive cell, 14.44 Å³ per atom, 3.90 g/cm³", "Neighbours: Sr has 9 O at 2.58 to 2.96 Å [1 more O at 3.37 Å]. Cr has 4 O (2 at 1.63, 1 at 1.64 and 1 at 1.65 Å) [CrO₄ tetrahedron, angles 105 to 112°]. O1 has 1 Cr at 1.65 Å and 3 Sr (1 at 2.64, 1 at 2.73 and 1 at 2.96 Å). O2 has 1 Cr at 1.64 Å and 2 Sr at 2.59 and 2.61 Å. O3 has 1 Cr at 1.63 Å and 2 Sr at 2.58 and 2.70 Å. O4 has 1 Cr at 1.63 Å and 2 Sr at 2.59 and 2.63 Å. The shortest Sr–Cr distance is 3.32 Å.", "Elemental O couldn't be calculated in AM05, so there is no formation energy.", "Magnetism: no moments survive from a start with parallel spins.", "Band gap (AM05): 2.84 eV, indirect, from the zone-boundary point k = (0.5, 0, 0) to a point near k = (0.1, 0.17, 0.13). The least direct gap is 2.87 eV, at a point near k = (0.37, 0.06, 0.2). Here k is in the reciprocal axes of the conventional cell."]}, "run_times": {"this_calculation": ["The learned potential PET-OMat, first guess at the structure, which DFT may not use (24 atoms): 11 s on 4 vCPUs (AMD EPYC).", "VASP, AM05 single point, 2 runs (24 atoms): 87 s (16 k-points, spin-polarised, light settings) and 2.5 min (60 k-points) on 32 vCPUs (AMD EPYC).", "The learned potential PET-OMat, finite-difference Hessian to precondition DFT's relaxation (24 atoms): 12 s on 4 vCPUs (AMD EPYC).", "VASP, AM05 relaxation (24 atoms, 16 k-points, 4 steps): 2.9 min on 32 vCPUs (AMD EPYC).", "VASP, AM05 single point with band energies (24 atoms, 36 k-points, bands at 151 k-points): 9.6 min on 32 vCPUs (AMD EPYC).", "Together these used 8.8 vCPU-hours."]}}